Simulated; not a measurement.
{"formula": "Ca4MgRh", "space_group": "C2/c", "property": "surface energy and work function", "of": {"face": "(0 0 1)", "terminations": ["Ca, with Ca at 0.65 Å beneath it as cut", "Ca, with MgRh at 0.70 Å beneath it as cut"]}, "method": {"name": "r²SCAN on a slab", "program": "dft", "known_error": "In our r²SCAN tests, work functions were 0.2 eV too low on average and up to 0.7 (37 faces of 16 crystals), and five elements' mean surface energies within 21% of measurement; compounds' are untested."}, "notes": ["The surface stress is rough: in our test on one face of a metal, it went from 0.8 to 1.9 N/m with the mesh and the thickness.", "The cut breaks 15.8 Ca–Ca (3.52 to 3.82 Å), 9.5 Ca–Mg (3.42 to 3.82 Å), 6.3 Ca–Rh (2.86 to 3.06 Å) and 1.6 Rh–Rh (3.16 Å) bonds per nm², for the two new faces together.", "The slab's two sides differ, so its energy and stress are their means, and any pair of numbers is in the order of the terminations.", "The slab is bare and stoichiometric. A learned potential (PET-OMat) chose its cut and starting positions, from which r²SCAN relaxed it, with its middle held. A reconstruction may have been missed, and no other thickness was tried."], "structure": {"cell": {"a": 9.296, "b": 13.614, "c": 6.317, "beta": 109.39}, "sites": [["Ca", "8f", 0.1049, 0.1632, 0.0543], ["Ca", "8f", 0.2255, 0.4211, 0.3679], ["Mg", "4e", 0, 0.6252, 0.25], ["Rh", "4e", 0, 0.0006, 0.25]], "relaxed_in": "r²SCAN", "starting_structure": "a calculated one from the Alexandria database", "slab": {"atoms": 24, "thickness_A": 11.9, "surface_cell": {"a": 8.24, "b": 8.24, "gamma": 111.3}}}, "values": {"mean_surface_energy_J_per_m2": 0.7, "work_function_eV": [2.64, 2.93], "mean_tensile_surface_stress_averaged_over_directions_N_per_m": 0.4, "outer_atoms_move_out_from_slab_middle_A": [{"Ca": 0.09}, {"Ca": 0.14}]}, "ground_state": {"method": "r²SCAN", "program": "dft", "energy_above_hull_meV_per_atom": 29, "magnetic_order": "none"}, "notes_on_the_results": {"notes": ["Another cut of this face gives 0.7 J/m², as the mean of its two sides.", "Another cut of this face gives 0.73 J/m²."]}, "run_times": {"this_property": ["The learned potential PET-OMat, first guess at the structure, which DFT may not use (12 atoms): 12 s on 4 vCPUs (AMD EPYC).", "The learned potential PET-OMat, screening and relaxations of candidate slabs, 3 runs (at most 112 atoms): from 54 s (1 face) to 5.2 min (16 faces) on 16 vCPUs (AMD EPYC), summing to 7.0 min.", "r²SCAN relaxation in a fixed cell, 5 runs (24 atoms, cell with vacuum): from 39 s (24 k-points, 4 steps) to 2.0 min (25 k-points, 5 steps) on 16 vCPUs, summing to 6.0 min.", "r²SCAN single point, 8 runs: from 35 s (24 atoms, 49 k-points, cell with vacuum) to 91 s (24 atoms, 63 k-points, cell with vacuum) on 16 vCPUs, summing to 7.8 min.", "Together these used 5.6 vCPU-hours.", "These runs were for 5 cuts of its faces together."]}}